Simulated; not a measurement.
{"formula": "InHf3F15", "space_group": "R-3c", "property": "electronic permittivity and Born charges", "method": {"name": "HSE06 perturbation theory, with the ions held, on the structure from r²SCAN", "program": "dft", "known_error": "In our tests of HSE06 on 19 crystals without moments, the electronic permittivity was typically 2% from the measured one, and at worst 35% too low."}, "notes": ["The indices and the reflectance, at normal incidence, hold well below the gap and above the vibrations, and the polarisability is by Clausius and Mossotti's relation. A single permittivity is a mean over directions, and the single index and the reflectance follow from the mean electronic permittivity. The principal indices are listed lowest first, and the birefringence is their spread.", "Tensors have x along a and y in the plane of a and b, and a Born tensor is that of the atom at its site's listed position, with a row for each direction of the field. An element's sites are numbered in the structure's order.", "The structure's stability wasn't tested in HSE06.", "The values leave out spin–orbit coupling.", "The remaining notes are on the crystal's structure and ground state.", "The gap of a halide in r²SCAN is typically 25 to 35% too narrow, by our tests."], "values": {"electronic_permittivity": 2.44, "refractive_index": 1.56, "principal_refractive_indices": [1.562, 1.563, 1.563], "birefringence": 0.001, "reflectance_below_the_gap": 0.048, "electronic_polarisability_Å3_per_formula_unit": 18.0, "electronic_permittivity_tensor": [[2.44, 0, 0], [0, 2.44, 0], [0, 0, 2.44]], "born_charges_e": [{"site": "In", "mean": 3.46, "tensor": [[3.54, 0, 0], [0, 3.54, 0], [0, 0, 3.31]]}, {"site": "Hf", "mean": 5.12, "tensor": [[5.18, 0, 0], [0, 5.04, -0.19], [0, -0.16, 5.15]]}, {"site": "F1", "mean": -1.3, "tensor": [[-0.7, 0, 0], [0, -1.1, -0.8], [0, -0.79, -2.09]]}, {"site": "F2", "mean": -1.3, "tensor": [[-1.41, 0.76, 0.54], [0.73, -1.36, -0.49], [0.53, -0.5, -1.12]]}, {"site": "F3", "mean": -1.19, "tensor": [[-0.85, -0.31, 0.12], [-0.31, -1.77, 0.54], [0.13, 0.53, -0.96]]}]}, "structure": {"cell": {"a": 12.065, "c": 11.078}, "sites": [["In", "6a", 0, 0, 0.25], ["Hf", "18e", 0.4302, 0, 0.25], ["F", "18e", 0.7125, 0, 0.25], ["F", "36f", 0.0505, 0.4746, 0.6239], ["F", "36f", 0.0764, 0.1594, 0.1382]], "relaxed_in": "r²SCAN", "starting_structure": "a guess, made by putting other elements into another crystal's structure, and relaxing or resizing it with learned potentials"}, "ground_state": {"method": "r²SCAN", "program": "dft", "energy_above_hull_meV_per_atom": 0, "magnetic_order": "none"}, "run_times": {"this_property": ["HSE06 single point (38 atoms, 2×2×2 k-mesh): 11 s on 16 vCPUs (AMD EPYC).", "HSE06 DFPT permittivity and Born charges with their ground state (38 atoms, 2×2×2 k-mesh, further k-points of its own for the field's response): 58 s on 16 vCPUs (AMD EPYC).", "Together these used 18 vCPU-minutes."]}}